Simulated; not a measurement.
{"subject": "Diffusion of B along the coincidence interface of Ir(111) with Ta-terminated WC-type TaN(0001)", "series": ["Solutes and the host's own atoms diffusing along the coincidence interface of Ir(111) with Ta-terminated WC-type TaN(0001), in which the moving element changes", "Diffusion of B along interfaces of Ir (fcc), in which the liner or cap changes"], "method": "Plane-wave PAW r²SCAN, at a cutoff of 570 eV, with no spin–orbit coupling, zero-point energy, tunnelling or entropy. The periodic cell has 187 sites and one defect, 10.9 Å from its images. Its size is fixed, as are the atoms at its second interface, 13.4 Å away through the Ir and 10.9 Å on the other side. The perfect crystal's cell has 108 sites, and meshes that are about as dense. A learned potential proposed the defect's forms and the hops between them, some of several atoms at once, from 4.5 Å into the Ir, where heights are negative, to 1.0 Å beyond the interface. The guest wasn't tried on the sites of the TaN or inside that, where it may lie lower. An optimiser of ours then relaxed on r²SCAN's forces the forms that might be lowest, and the forms and saddles of the lowest routes, aiming at 0.03 eV/Å, on 4 k-points and with a Gaussian smearing of 0.25 eV. Those runs had no spin. Hops in which atoms pass from site to site in a ring round the cell were left out. Each relaxed hop was traced from end to end, in steps that move no atom by more than about 1 Å, so a short one may have no points but its ends and its top. No frequencies were calculated. Each energy is a single point on 25 k-points, with a search for lower electronic states, extrapolated from a smearing of 0.15 eV. There the program solves a few k-points and interpolates to the rest, and the search's trials take a coarser mesh. The other methods are such single points on r²SCAN's deciding structures, on 25 k-points, scaled to their own volume of Ir: PBEsol (480 eV, lengths × 0.9959) and RPBE (480 eV, lengths × 1.011). Lengths, charges and moments are r²SCAN's. A route is a chain of hops that carries B on without end, at least partly along the named direction, and its migration barrier is its highest point over that defect's lowest form. Each activation energy counts from the lowest state in its own cell, so where the interface binds the mover it can have a higher one than the crystal and still carry more. An activation energy adds the cost of forming that defect from the lowest state of B in the same cell, with the host's atoms taken from or given to the perfect crystal. B was made to travel only as an interstitial.", "known_errors": "In random cases without a gap, a second search, twice as hard and on another potential, changed the easiest direction's value by 0.03 eV on average (2% of the mean value), and by over 0.1 eV in 4 of 32, and the other direction's by 0.02 eV on average (1% of the mean value), and by over 0.1 eV in 3 of 32. In tests, mostly of metals' grain boundaries, a new search in a cell of about twice the area changed the easiest direction's value by 0.15 eV on average (8% of the mean value), and by over 0.1 eV in 7 of 12, and the other direction's by 0.13 eV on average (6% of the mean value), and by over 0.1 eV in 3 of 11. One ordered boundary or interface at 0 K isn't a real one, which is more disordered and has many routes.", "lab_check": "This sort missed its lab check, of activation energies along wires' interfaces. Differences between liners or caps were off by 0.39 eV, or 128% of their measured size. Real liners and caps are often amorphous, and ours are crystals.", "clean_interface": {"method": "r²SCAN", "surface_cells_of_wire_and_partner": [16, 13], "angle_between_their_shortest_lattice_vectors_deg": 13.9, "wire_strain_percent": 0, "partner_principal_strains_percent": [2.7, 2.7], "wire_thickness_A": 13.4, "partner_thickness_A": 10.9, "wire_atoms_in_a_full_layer": 16, "wire_atoms_added_at_the_interface": 0, "wires_outer_layers": [{"atoms": 16, "spacing_from_the_partners_first_layer_A": 2.27}], "pairs_across_the_interface": {"Ir-N": {"shortest_A": 3.61}, "Ir-Ta": {"shortest_A": 2.5, "within_3.73_A": {"pairs_per_nm2": 52.7, "mean_A": 3.01}}}, "work_of_separation_J_m2": 6.1, "work_of_parting_one_layer_within_the_wire_J_m2": 3.76, "found_by": "learned potentials' searches over translations and the number of the wire's atoms, with the lowest forms relaxed in r²SCAN. The orientation and termination were chosen, and the interface was kept sharp."}, "in_the_perfect_crystal": [{"defect": "B on a site", "searched": {"PET-MAD": {"starts": 5, "forms": 1}, "r²SCAN": {"forms": 1}}, "forms": [{"form": "A", "B": {"neighbours_A": {"Ir": [2.04, 2.04, 2.04, 2.05, 2.47]}, "next_atom_beyond_those_A": 3.06, "Voronoi_volume_A3": 12.5, "from_the_nearest_Ir_site_A": 1.39, "Bader_charge_e": 0.48}, "over_the_lowest_form_eV": {"r²SCAN": 0.0}}], "lowest_form_over_the_lowest_state_of_B_here_eV": {"r²SCAN": 0.61, "PBEsol": 0.79, "RPBE": 0.68}}, {"defect": "B as an interstitial", "searched": {"PET-MAD": {"starts": 23, "forms": 2, "paths": 8}, "r²SCAN": {"forms": 2, "paths": 1}}, "forms": [{"form": "A", "B": {"neighbours_A": {"Ir": [2.05, 2.05, 2.05, 2.05, 2.05, 2.05]}, "next_atom_beyond_those_A": 3.36, "Voronoi_volume_A3": 8.7, "Bader_charge_e": 0.39}, "over_the_lowest_form_eV": {"r²SCAN": 0.0}}, {"form": "B", "B": {"neighbours_A": {"Ir": [1.92, 1.93, 1.93, 1.93]}, "next_atom_beyond_those_A": 3.2, "Voronoi_volume_A3": 10.5, "Bader_charge_e": 1.04}, "over_the_lowest_form_eV": {"r²SCAN": 2.33}}], "lowest_form_over_the_lowest_state_of_B_here_eV": {"r²SCAN": 0.0, "PBEsol": 0.0, "RPBE": 0.0}, "main_hops": [{"hop": 1, "between_forms": ["A", "B"], "atoms_that_move_A": [["B", 1.66]], "B_at_the_top": {"neighbours_A": {"Ir": [1.89, 1.89, 1.89, 2.1]}, "next_atom_beyond_those_A": 2.86, "Voronoi_volume_A3": 10.2, "Bader_charge_e": 1.07}, "top_over_its_two_ends_eV": {"r²SCAN": [2.4, 0.07]}, "top_over_the_lowest_form_eV": {"r²SCAN": 2.4}}], "lowest_route_in_any_direction": {"hops_in_a_repeat": 2, "repeat_A": 2.72, "highest_hop": 1, "migration_barrier_eV": {"r²SCAN": 2.4, "PBEsol": 2.5, "RPBE": 2.26}}}], "at_the_interface": [{"defect": "B on a site", "searched": {"PET-MAD": {"starts": 28, "forms": 13}, "r²SCAN": {"forms": 3}}, "forms": [{"form": "A", "B": {"height_A": -1.73, "neighbours_A": {"Ir": [2.11, 2.13, 2.15, 2.19]}, "next_atom_beyond_those_A": 2.61, "Voronoi_volume_A3": 12.5, "from_the_nearest_Ir_site_A": 1.01, "Bader_charge_e": 0.12}, "over_the_lowest_form_eV": {"r²SCAN": 0.0}}, {"form": "B", "B": {"height_A": -1.67, "neighbours_A": {"Ir": [2.09, 2.1, 2.18, 2.23, 2.41]}, "next_atom_beyond_those_A": 2.84, "Voronoi_volume_A3": 12.4, "from_the_nearest_Ir_site_A": 0.97, "Bader_charge_e": 0.27}, "over_the_lowest_form_eV": {"r²SCAN": 0.04}}], "lowest_form_over_the_lowest_state_of_B_here_eV": {"r²SCAN": 0.91, "PBEsol": 0.93, "RPBE": 0.92}}, {"defect": "B as an interstitial", "searched": {"PET-MAD": {"starts": 121, "forms": 28, "paths": 273}, "r²SCAN": {"forms": 8, "paths": 6, "further_tops_looked_at": 15}}, "forms": [{"form": "A", "B": {"height_A": -0.06, "neighbours_A": {"Ir": [2.05, 2.05, 2.05], "Ta": [2.26, 2.26, 2.26]}, "next_atom_beyond_those_A": 3.18, "Voronoi_volume_A3": 10.6, "Bader_charge_e": -0.44}, "over_the_lowest_form_eV": {"r²SCAN": 0.0}}, {"form": "B", "B": {"height_A": -2.22, "neighbours_A": {"Ir": [2.03, 2.04, 2.05, 2.11, 2.12, 2.14]}, "next_atom_beyond_those_A": 3.24, "Voronoi_volume_A3": 9.0, "Bader_charge_e": 0.33}, "over_the_lowest_form_eV": {"r²SCAN": 0.45}}, {"form": "C", "B": {"height_A": -2.26, "neighbours_A": {"Ir": [2.05, 2.05, 2.06, 2.07, 2.08, 2.1]}, "next_atom_beyond_those_A": 3.33, "Voronoi_volume_A3": 8.8, "Bader_charge_e": 0.33}, "over_the_lowest_form_eV": {"r²SCAN": 0.58}}, {"form": "D", "B": {"height_A": -2.24, "neighbours_A": {"Ir": [2.02, 2.07, 2.07, 2.08, 2.1, 2.12]}, "next_atom_beyond_those_A": 3.35, "Voronoi_volume_A3": 9.0, "Bader_charge_e": 0.32}, "over_the_lowest_form_eV": {"r²SCAN": 0.64}}, {"form": "E", "B": {"height_A": -2.25, "neighbours_A": {"Ir": [2.02, 2.04, 2.07, 2.09, 2.11, 2.13]}, "next_atom_beyond_those_A": 3.25, "Voronoi_volume_A3": 9.0, "Bader_charge_e": 0.32}, "over_the_lowest_form_eV": {"r²SCAN": 0.71}}, {"form": "F", "B": {"height_A": -2.29, "neighbours_A": {"Ir": [2.01, 2.05, 2.07, 2.07, 2.08, 2.09]}, "next_atom_beyond_those_A": 3.27, "Voronoi_volume_A3": 8.8, "Bader_charge_e": 0.35}, "over_the_lowest_form_eV": {"r²SCAN": 0.73}}, {"form": "G", "B": {"height_A": -2.33, "neighbours_A": {"Ir": [2.05, 2.05, 2.05, 2.05, 2.05, 2.05]}, "next_atom_beyond_those_A": 3.35, "Voronoi_volume_A3": 8.6, "Bader_charge_e": 0.37}, "over_the_lowest_form_eV": {"r²SCAN": 0.97}}], "lowest_form_over_the_lowest_state_of_B_here_eV": {"r²SCAN": 0.0, "PBEsol": 0.0, "RPBE": 0.0}, "main_hops": [{"hop": 1, "between_forms": ["B", "C"], "atoms_that_move_A": [["B", 2.72]], "B_at_the_top": {"height_A": -1.78, "neighbours_A": {"Ir": [1.92, 1.93, 1.95, 2.18]}, "next_atom_beyond_those_A": 2.77, "Voronoi_volume_A3": 10.8, "Bader_charge_e": 0.94}, "top_over_its_two_ends_eV": {"r²SCAN": [1.83, 1.7]}, "top_over_the_lowest_form_eV": {"r²SCAN": 2.28}}, {"hop": 2, "between_forms": ["E", "F"], "atoms_that_move_A": [["B", 2.67]], "B_at_the_top": {"height_A": -1.81, "neighbours_A": {"Ir": [1.91, 1.92, 2.0, 2.26]}, "next_atom_beyond_those_A": 2.62, "Voronoi_volume_A3": 10.4, "Bader_charge_e": 0.83}, "top_over_its_two_ends_eV": {"r²SCAN": [1.6, 1.58]}, "top_over_the_lowest_form_eV": {"r²SCAN": 2.31}}, {"hop": 3, "between_forms": ["D", "E"], "atoms_that_move_A": [["B", 2.75]], "B_at_the_top": {"height_A": -2.19, "neighbours_A": {"Ir": [1.86, 1.88, 2.23, 2.23, 2.31, 2.32]}, "next_atom_beyond_those_A": 3.07, "Voronoi_volume_A3": 9.7, "Bader_charge_e": 0.69}, "top_over_its_two_ends_eV": {"r²SCAN": [1.69, 1.62]}, "top_over_the_lowest_form_eV": {"r²SCAN": 2.33}}, {"hop": 4, "between_forms": ["G", "F"], "atoms_that_move_A": [["B", 2.73]], "B_at_the_top": {"height_A": -2.04, "neighbours_A": {"Ir": [1.9, 1.9, 2.13, 2.27, 2.37, 2.41]}, "next_atom_beyond_those_A": 2.86, "Voronoi_volume_A3": 9.9, "Bader_charge_e": 0.64}, "top_over_its_two_ends_eV": {"r²SCAN": [1.39, 1.64]}, "top_over_the_lowest_form_eV": {"r²SCAN": 2.37}}], "lowest_route_along_[-101]": {"hops_in_a_repeat": 8, "repeat_A": {"[-101]": 5.44, "[1-21]": 9.42}, "highest_hop": 4, "migration_barrier_eV": {"r²SCAN": 2.37, "PBEsol": 2.42, "RPBE": 2.16}}, "lowest_route_along_[1-21]": {"hops_in_a_repeat": 8, "repeat_A": {"[-101]": 5.44, "[1-21]": 9.42}, "highest_hop": 4, "migration_barrier_eV": {"r²SCAN": 2.37, "PBEsol": 2.42, "RPBE": 2.16}}}], "result": {"in the perfect crystal": {"carried_in_r²SCAN_by": "B as an interstitial", "activation_energy_eV": {"r²SCAN": 2.4, "PBEsol": 2.5, "RPBE": 2.26}}, "along [-101]": {"carried_in_r²SCAN_by": "B as an interstitial", "activation_energy_eV": {"r²SCAN": 2.37, "PBEsol": 2.42, "RPBE": 2.16}}, "along [1-21]": {"carried_in_r²SCAN_by": "B as an interstitial", "activation_energy_eV": {"r²SCAN": 2.37, "PBEsol": 2.42, "RPBE": 2.16}}, "segregation_energy_eV_negative_if_bound": {"r²SCAN": -1.01, "PBEsol": -1.05, "RPBE": -0.9}, "easiest_top_over_the_lowest_state_in_the_perfect_crystal_eV": {"r²SCAN": 1.36, "PBEsol": 1.37, "RPBE": 1.26}, "easiest_direction_less_the_perfect_crystal_eV": {"r²SCAN": -0.03, "PBEsol": -0.08, "RPBE": -0.1}, "agreement": "In PBEsol and RPBE the activation energy is lower along the interface. In r²SCAN the difference is within 0.05 eV of zero. They span 0.07 eV, or 70% of the largest.", "with_the_segregation_energy_counted": {"about": "That difference plus the segregation energy is the change in the activation energy of the flux of B, while it's dilute and in equilibrium with the perfect crystal. A strongly bound one soon fills its sites, and then gains less.", "easiest_direction_less_the_perfect_crystal_eV": {"r²SCAN": -1.04, "PBEsol": -1.13, "RPBE": -1.0}, "agreement": "The methods agree on the sign. In r²SCAN, PBEsol and RPBE that flux has a lower activation energy along the interface. They span 0.13 eV, or 12% of the largest."}, "log10_rates": {"about": "The common logarithm of (kT/h) exp(−E/kT), per second, with that activation energy as E. The prefactor is assumed, and entropies and correlation are left out, so it may be off by a few powers of ten.", "at_100_C": {"easiest direction": {"r²SCAN": -19.1, "PBEsol": -19.8, "RPBE": -16.3, "spread": 3.5}, "perfect crystal": {"r²SCAN": -19.5, "PBEsol": -20.9, "RPBE": -17.6, "spread": 3.3}}, "at_400_C": {"easiest direction": {"r²SCAN": -4.6, "PBEsol": -5.0, "RPBE": -3.0, "spread": 2.0}, "perfect crystal": {"r²SCAN": -4.8, "PBEsol": -5.6, "RPBE": -3.8, "spread": 1.8}}}}, "structures": {"of": "B as an interstitial, at the interface, relaxed in r²SCAN", "cell_A": [[10.8748, 0.0, 0.0], [-5.4374, 9.4178, 0.0], [-5.4374, 3.1393, 24.319]], "interface_at_z_A": 12.16, "symbols": "Ir Ir Ir Ir Ir Ir Ir Ir Ir Ir Ir Ir Ir Ir Ir Ir N N N N N N N N N N N N N Ta Ta Ta Ta Ta Ta Ta Ta Ta Ta Ta Ta Ta Ir Ir Ir Ir Ir Ir Ir Ir Ir Ir Ir Ir Ir Ir Ir Ir Ir Ir Ir Ir Ir Ir Ir Ir Ir Ir Ir Ir Ir Ir Ir Ir Ir Ir Ir Ir Ir Ir Ir Ir Ir Ir Ir Ir Ir Ir Ir Ir Ir Ir Ir Ir Ir Ir Ir Ir Ir Ir Ir Ir Ir Ir Ir Ir Ir Ir Ir Ir Ir Ir Ir Ir Ir Ir Ir Ir Ir Ir Ir Ir Ta Ta Ta Ta Ta Ta Ta Ta Ta Ta Ta Ta Ta N N N N N N N N N N N N N Ta Ta Ta Ta Ta Ta Ta Ta Ta Ta Ta Ta Ta N N N N N N N N N N N N N Ta Ta Ta Ta Ta Ta Ta Ta Ta Ta Ta Ta Ta B", "lowest_form_A": [[-5.08, 3.49, 24.31], [-6.48, 5.9, 24.12], [-8.05, 8.19, 24.1], [-9.35, 10.52, 24.31], [-2.43, 3.3, 24.31], [-3.69, 5.77, 24.18], [-5.12, 8.14, 24.12], [-6.58, 10.38, 24.18], [0.36, 3.32, 24.12], [-1.06, 5.6, 24.1], [-2.48, 8.16, 24.12], [-3.82, 10.44, 24.12], [3.12, 3.53, 24.1], [1.63, 5.77, 24.04], [0.14, 8.1, 24.12], [-1.15, 10.58, 24.18], [-4.27, 4.31, 20.46], [-6.35, 6.48, 20.42], [3.69, 3.58, 20.42], [2.5, 8.65, 20.42], [1.63, 5.77, 20.4], [0.8, 2.9, 20.42], [0.4, 10.81, 20.46], [-0.44, 7.93, 20.42], [-1.3, 5.08, 20.42], [-7.56, 11.61, 20.46], [-2.55, 10.1, 20.45], [-3.4, 7.22, 20.45], [-5.48, 9.41, 20.45], [-2.58, 3.98, 21.91], [-4.75, 5.97, 21.91], [5.28, 3.02, 21.91], [-6.69, 8.13, 21.9], [3.24, 5.23, 21.88], [-3.04, 11.8, 21.9], [-8.69, 10.31, 21.91], [1.29, 7.44, 21.88], [0.36, 4.65, 21.88], [-5.88, 11.2, 21.91], [-0.79, 9.56, 21.91], [-1.69, 6.8, 21.9], [-3.81, 8.91, 21.89], [-3.81, 8.91, 2.19], [0.28, 1.9, 2.13], [-1.12, 4.22, 2.09], [-2.5, 6.54, 2.12], [-1.05, 8.87, 2.13], [3.03, 1.81, 2.12], [1.65, 4.2, 2.08], [0.26, 6.54, 2.08], [1.66, 8.93, 2.09], [5.73, 1.83, 2.09], [4.35, 4.17, 2.09], [2.98, 6.58, 2.08], [4.36, 8.96, 2.12], [8.43, 1.88, 2.09], [7.04, 4.19, 2.09], [5.65, 6.54, 2.13], [-2.44, 8.12, 4.35], [1.63, 1.07, 4.35], [0.27, 3.44, 4.31], [-1.09, 5.78, 4.31], [0.29, 8.11, 4.31], [4.36, 1.05, 4.32], [2.98, 3.42, 4.31], [1.63, 5.77, 4.3], [2.99, 8.12, 4.31], [7.08, 1.06, 4.3], [5.7, 3.41, 4.3], [4.33, 5.76, 4.31], [-5.18, 8.12, 4.35], [-1.08, 1.08, 4.32], [-2.45, 3.43, 4.3], [-3.83, 5.77, 4.32], [-1.07, 7.34, 6.54], [-2.45, 9.7, 6.54], [1.61, 2.65, 6.54], [0.28, 5.0, 6.53], [1.63, 7.32, 6.53], [0.27, 9.7, 6.52], [4.33, 2.65, 6.52], [2.97, 5.0, 6.53], [4.34, 7.32, 6.54], [2.98, 9.67, 6.52], [7.07, 2.63, 6.49], [5.71, 4.99, 6.52], [-3.8, 7.34, 6.54], [-5.18, 9.69, 6.54], [-1.09, 2.63, 6.52], [-2.42, 5.0, 6.52], [0.26, 6.55, 8.78], [-1.11, 8.94, 8.76], [2.96, 1.86, 8.74], [1.64, 4.2, 8.78], [2.99, 6.57, 8.78], [1.59, 8.88, 8.7], [5.67, 1.87, 8.67], [4.34, 4.25, 8.7], [5.75, 6.56, 8.76], [4.35, 8.88, 8.74], [8.42, 1.8, 8.68], [7.11, 4.22, 8.67], [-2.42, 6.58, 8.74], [-3.81, 8.91, 8.74], [0.25, 1.81, 8.76], [-1.04, 4.18, 8.7], [1.63, 5.77, 11.19], [0.19, 8.1, 11.05], [-1.13, 10.58, 11.01], [3.09, 3.53, 11.11], [4.37, 5.86, 11.05], [2.84, 8.16, 11.11], [1.55, 10.45, 10.84], [5.72, 3.5, 10.83], [-3.7, 5.75, 11.01], [-5.14, 8.1, 11.05], [-6.59, 10.4, 11.01], [-2.38, 3.37, 10.83], [-1.05, 5.63, 11.11], [-2.45, 8.16, 11.05], [-3.84, 10.46, 11.05], [0.33, 3.36, 11.05], [-2.52, 4.04, 13.32], [-4.73, 5.99, 13.3], [5.21, 3.05, 13.32], [4.21, 8.12, 13.3], [3.24, 5.24, 13.33], [2.37, 2.36, 13.3], [2.2, 10.23, 13.32], [1.29, 7.43, 13.33], [0.36, 4.64, 13.33], [-0.45, 1.75, 13.3], [-0.81, 9.58, 13.3], [-1.7, 6.83, 13.3], [-3.81, 8.91, 13.29], [-4.25, 4.34, 14.75], [4.53, 6.48, 14.79], [3.68, 3.59, 14.8], [2.49, 8.64, 14.8], [1.63, 5.77, 14.81], [0.79, 2.9, 14.79], [0.38, 10.81, 14.75], [-0.44, 7.93, 14.79], [-1.29, 5.09, 14.8], [-2.11, 2.16, 14.75], [-2.55, 10.11, 14.74], [-3.4, 7.22, 14.74], [-5.47, 9.4, 14.74], [-2.56, 3.84, 16.17], [-4.65, 6.01, 16.17], [5.39, 3.1, 16.17], [-6.73, 8.19, 16.18], [3.3, 5.28, 16.19], [2.46, 2.38, 16.18], [2.06, 10.36, 16.17], [1.22, 7.46, 16.19], [0.37, 4.57, 16.19], [-5.9, 11.09, 16.17], [-0.87, 9.63, 16.17], [-1.72, 6.74, 16.18], [-3.81, 8.91, 16.16], [-4.23, 4.32, 17.6], [-6.32, 6.5, 17.6], [3.72, 3.58, 17.61], [2.48, 8.68, 17.61], [1.63, 5.77, 17.61], [0.79, 2.87, 17.6], [0.38, 10.84, 17.6], [-0.46, 7.95, 17.6], [-1.31, 5.05, 17.61], [-7.57, 11.58, 17.6], [-2.55, 10.11, 17.6], [-3.4, 7.22, 17.6], [-5.48, 9.4, 17.6], [-2.56, 3.85, 19.04], [-4.66, 6.01, 19.04], [5.39, 3.1, 19.04], [-6.73, 8.19, 19.03], [3.3, 5.28, 19.03], [-2.97, 11.8, 19.03], [-8.82, 10.36, 19.04], [1.22, 7.46, 19.03], [0.37, 4.57, 19.03], [-5.9, 11.1, 19.04], [-0.87, 9.63, 19.04], [-1.73, 6.74, 19.03], [-3.81, 8.91, 19.04], [1.63, 12.05, 12.1]], "top_of_the_easiest_route_A": [[-5.08, 3.49, 24.31], [-6.48, 5.9, 24.12], [-8.05, 8.19, 24.1], [-9.35, 10.52, 24.31], [-2.43, 3.3, 24.31], [-3.69, 5.77, 24.18], [-5.12, 8.14, 24.12], [-6.58, 10.38, 24.18], [0.36, 3.32, 24.12], [-1.06, 5.6, 24.1], [-2.48, 8.16, 24.12], [-3.82, 10.44, 24.12], [3.12, 3.53, 24.1], [1.63, 5.77, 24.04], [0.14, 8.1, 24.12], [-1.15, 10.58, 24.18], [-4.27, 4.31, 20.46], [-6.35, 6.48, 20.42], [3.69, 3.58, 20.42], [2.5, 8.65, 20.42], [1.63, 5.77, 20.4], [0.8, 2.9, 20.42], [0.4, 10.81, 20.46], [-0.44, 7.93, 20.42], [-1.3, 5.08, 20.42], [-7.56, 11.61, 20.46], [-2.55, 10.1, 20.45], [-3.4, 7.22, 20.45], [-5.48, 9.41, 20.45], [-2.58, 3.98, 21.91], [-4.75, 5.97, 21.91], [5.28, 3.02, 21.91], [-6.69, 8.13, 21.9], [3.24, 5.23, 21.88], [-3.04, 11.8, 21.9], [-8.69, 10.31, 21.91], [1.29, 7.44, 21.88], [0.36, 4.65, 21.88], [-5.88, 11.2, 21.91], [-0.79, 9.56, 21.91], [-1.69, 6.8, 21.9], [-3.81, 8.91, 21.89], [-3.8, 8.9, 2.19], [0.29, 1.9, 2.13], [-1.12, 4.21, 2.09], [-2.5, 6.54, 2.12], [-1.05, 8.86, 2.13], [3.03, 1.8, 2.13], [1.66, 4.2, 2.08], [0.26, 6.53, 2.08], [1.66, 8.92, 2.09], [5.74, 1.82, 2.09], [4.35, 4.16, 2.09], [2.98, 6.57, 2.08], [4.37, 8.96, 2.12], [8.43, 1.87, 2.09], [7.04, 4.18, 2.09], [5.66, 6.53, 2.13], [-2.44, 8.11, 4.35], [1.64, 1.06, 4.34], [0.3, 3.44, 4.28], [-1.08, 5.77, 4.32], [0.29, 8.1, 4.32], [4.37, 1.03, 4.33], [3.0, 3.4, 4.32], [1.64, 5.77, 4.31], [2.99, 8.1, 4.31], [7.08, 1.04, 4.3], [5.7, 3.39, 4.3], [4.33, 5.75, 4.31], [-5.18, 8.1, 4.34], [-1.08, 1.07, 4.31], [-2.45, 3.42, 4.29], [-3.83, 5.75, 4.32], [-1.07, 7.34, 6.56], [-2.44, 9.69, 6.54], [1.63, 2.64, 6.53], [0.29, 4.99, 6.54], [1.63, 7.32, 6.56], [0.28, 9.68, 6.55], [4.36, 2.62, 6.54], [2.99, 4.97, 6.55], [4.35, 7.3, 6.54], [3.0, 9.65, 6.48], [7.08, 2.62, 6.48], [5.72, 4.97, 6.52], [-3.79, 7.32, 6.53], [-5.17, 9.67, 6.52], [-1.03, 2.67, 6.41], [-2.42, 4.98, 6.52], [0.26, 6.53, 8.79], [-1.12, 8.92, 8.81], [2.95, 1.84, 8.71], [1.63, 4.19, 8.78], [2.99, 6.55, 8.78], [1.61, 8.91, 8.78], [5.68, 1.82, 8.78], [4.36, 4.21, 8.74], [5.75, 6.52, 8.76], [4.37, 8.84, 8.72], [8.55, 1.82, 8.52], [7.1, 4.19, 8.69], [-2.43, 6.54, 8.75], [-3.82, 8.89, 8.73], [0.28, 1.8, 8.71], [-1.06, 4.15, 8.73], [1.55, 5.69, 11.2], [-0.0, 7.81, 11.12], [-1.42, 10.62, 11.06], [3.02, 3.54, 11.06], [4.35, 5.78, 11.02], [2.79, 8.02, 11.05], [0.97, 10.09, 11.4], [5.72, 3.44, 10.9], [-3.72, 5.68, 11.01], [-5.21, 8.04, 11.06], [-6.72, 10.3, 11.04], [-2.48, 3.24, 10.88], [-1.12, 5.48, 11.14], [-2.55, 8.15, 11.05], [-4.02, 10.37, 11.06], [0.29, 3.28, 11.06], [-2.58, 3.99, 13.29], [-4.77, 5.96, 13.28], [5.3, 2.97, 13.31], [4.17, 8.17, 13.28], [3.22, 5.22, 13.31], [2.38, 2.37, 13.28], [2.25, 10.42, 13.4], [1.3, 7.45, 13.32], [0.33, 4.64, 13.34], [-0.44, 1.76, 13.29], [-0.92, 9.57, 13.35], [-1.7, 6.81, 13.3], [-3.83, 8.9, 13.3], [-4.27, 4.32, 14.74], [4.52, 6.49, 14.77], [3.68, 3.58, 14.77], [2.48, 8.7, 14.78], [1.62, 5.79, 14.79], [0.78, 2.91, 14.79], [0.39, 10.82, 14.79], [-0.46, 7.94, 14.79], [-1.31, 5.09, 14.78], [-2.11, 2.23, 14.81], [-2.56, 10.11, 14.76], [-3.42, 7.22, 14.74], [-5.48, 9.42, 14.74], [-2.57, 3.86, 16.18], [-4.67, 6.02, 16.16], [5.38, 3.11, 16.17], [-6.74, 8.2, 16.16], [3.29, 5.29, 16.17], [2.46, 2.39, 16.17], [2.05, 10.38, 16.2], [1.21, 7.47, 16.18], [0.36, 4.58, 16.18], [-5.9, 11.11, 16.18], [-0.88, 9.63, 16.19], [-1.74, 6.75, 16.17], [-3.82, 8.91, 16.16], [-4.24, 4.32, 17.61], [-6.32, 6.5, 17.6], [3.72, 3.59, 17.6], [2.47, 8.68, 17.6], [1.62, 5.78, 17.6], [0.79, 2.88, 17.6], [0.37, 10.84, 17.62], [-0.47, 7.95, 17.61], [-1.32, 5.06, 17.61], [-7.57, 11.59, 17.62], [-2.56, 10.12, 17.61], [-3.41, 7.22, 17.6], [-5.48, 9.4, 17.6], [-2.57, 3.85, 19.05], [-4.66, 6.01, 19.03], [5.39, 3.11, 19.04], [-6.73, 8.19, 19.03], [3.3, 5.28, 19.02], [-2.97, 11.8, 19.03], [-8.82, 10.37, 19.05], [1.22, 7.46, 19.02], [0.37, 4.57, 19.02], [-5.9, 11.1, 19.04], [-0.88, 9.63, 19.04], [-1.73, 6.74, 19.03], [-3.81, 8.91, 19.04], [2.16, 10.84, 10.12]]}, "run_times": ["search for forms and paths on the learned potential PET-MAD, 15 runs (108 to 188 atoms): 2 to 1,086 s each on 8 vCPUs (AMD EPYC, Intel Xeon).", "search for forms and paths on the learned potential PET-MAD (188 atoms): 3,120 s on 16 vCPUs (Intel Xeon).", "force constants on the learned potential PET-MAD, from which DFT's optimiser starts, 9 runs (187 to 188 atoms): 61 to 204 s each on 8 vCPUs (AMD EPYC, Intel Xeon).", "r²SCAN relaxations of forms, paths and saddles in the DFT code, 14 runs (187 to 188 atoms): 17 to 89 s each on one H100.", "r²SCAN single point, with a search for lower electronic states, in the DFT code, 15 runs (109 to 188 atoms): 42 to 127 s each on one H100.", "PBEsol stresses of the perfect crystal, for its lattice, in the DFT code (1 atoms): 5 s on 16 vCPUs (AMD EPYC).", "PBEsol single point, with a search for lower electronic states, in the DFT code, 7 runs (109 to 188 atoms): 23 to 57 s each on one H100.", "RPBE stresses of the perfect crystal, for its lattice, in the DFT code (1 atoms): 5 s on 16 vCPUs (AMD EPYC).", "RPBE single point, with a search for lower electronic states, in the DFT code, 7 runs (109 to 188 atoms): 24 to 58 s each on one H100.", "r²SCAN single point, with a search for lower electronic states, in the DFT code (188 atoms): 2,111 s on 32 vCPUs (AMD EPYC 9755).", "r²SCAN single point, with a search for lower electronic states, in the DFT code, 2 runs (108 to 187 atoms): 49 to 92 s each on one H200.", "PBEsol single point, with a search for lower electronic states, in the DFT code, 2 runs (108 to 187 atoms): 20 to 44 s each on one H200.", "RPBE single point, with a search for lower electronic states, in the DFT code, 2 runs (108 to 187 atoms): 27 to 47 s each on one H200.", "r²SCAN relaxations of forms, paths and saddles in the DFT code, 4 runs (108 to 109 atoms): 287 to 868 s each on 8 vCPUs (AMD EPYC, Intel Xeon).", "r²SCAN single point, with a search for lower electronic states, in the DFT code (108 atoms): 1,091 s on 16 vCPUs (Intel Xeon).", "PBEsol single point, with a search for lower electronic states, in the DFT code (108 atoms): 140 s on 16 vCPUs (AMD EPYC).", "RPBE single point, with a search for lower electronic states, in the DFT code (108 atoms): 421 s on 16 vCPUs (Intel Xeon)."]}